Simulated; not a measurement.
{"formula": "SrFeP", "space_group": "P4/nmm", "property": "magnetic ordering temperature, exchange couplings and magnons", "method": {"name": "r²SCAN linear response, with a classical Monte Carlo", "program": "The DFT code and UppASD 6.0.2"}, "notes": ["The spins are turned slightly, with all the electrons free to relax, and the energy is mapped on E = −Σ J e·e over pairs of unit vectors, so a positive J favours parallel spins.", "The response is on a k-mesh of 450 points, with 132 empty bands and a smearing of 0.1 eV.", "The Curie–Weiss temperature is much rougher than an ordering temperature, and can have the wrong sign where couplings compete.", "A coupling's neighbours are the number of such pairs that an atom of its first site has, on average.", "The remaining notes are on the crystal's structure and ground state.", "r²SCAN puts the magnetic metals Cr, Fe and Co too low in energy beside many of their compounds, so one that has been made can seem unstable, most of all where that element is among its competing phases.", "In square sheets of Fe in tetrahedra, r²SCAN gives moments that are too large, and often a gap. Real crystals with such sheets are mostly metals, with smaller moments or, as in FeSe and LiFeAs, no magnetic order.", "r²SCAN+rVV10 can give a metal moments that are too large, or that the real one lacks, and can choose the wrong order."], "caution": "Some of these results are doubtful; see the notes after them.", "values": {"neel_temperature_K": 451, "mean_field_temperature_K": 751, "curie_weiss_temperature_K": -968, "model_keeps_the_order": true, "magnon_bandwidth_meV": 377, "fastest_magnon_speed_km_per_s": 120, "slowest_magnon_speed_km_per_s": 28, "mean_spins_with_what_they_induce_μB": {"Fe": 2.24}, "chief_couplings": [{"pair": "Fe–Fe", "distance_Å": 2.72, "neighbours": 2, "spins": "opposed", "J_meV": -69.4}, {"pair": "Fe–Fe", "distance_Å": 2.72, "neighbours": 2, "spins": "parallel", "J_meV": 27.3}, {"pair": "Fe–Fe", "distance_Å": 3.85, "neighbours": 4, "spins": "opposed", "J_meV": -39.5}, {"pair": "Fe–Fe", "distance_Å": 5.44, "neighbours": 2, "spins": "parallel", "J_meV": 8.7}, {"pair": "Fe–Fe", "distance_Å": 5.44, "neighbours": 2, "spins": "parallel", "J_meV": -1.1}, {"pair": "Fe–Fe", "distance_Å": 6.08, "neighbours": 4, "spins": "parallel", "J_meV": -4.5}, {"pair": "Fe–Fe", "distance_Å": 6.08, "neighbours": 4, "spins": "opposed", "J_meV": 0.0}, {"pair": "Fe–Fe", "distance_Å": 8.6, "neighbours": 4, "spins": "opposed", "J_meV": -2.5}, {"pair": "Fe–Fe", "distance_Å": 8.6, "neighbours": 4, "spins": "opposed", "J_meV": -0.9}, {"pair": "Fe–Fe", "distance_Å": 10.66, "neighbours": 4, "spins": "parallel", "J_meV": 1.7}, {"pair": "Fe–Fe", "distance_Å": 10.66, "neighbours": 4, "spins": "parallel", "J_meV": 0.0}]}, "structure": {"origin_choice": 2, "cell": {"a": 3.847, "c": 9.162}, "sites": [["Sr", "2c", 0.25, 0.25, 0.2996], ["Fe", "2a", 0.75, 0.25, 0], ["P", "2c", 0.25, 0.25, 0.8617]], "relaxed_in": "r²SCAN+rVV10", "starting_structure": "a calculated one from the Alexandria database"}, "ground_state": {"method": "r²SCAN+rVV10", "program": "dft", "energy_above_hull_meV_per_atom": 136, "magnetic_order": "antiferromagnetic"}, "notes_on_the_results": {"notes": ["In this calculation it is a metal.", "All of one atom's couplings add up to: Fe +363 meV. In such a sum each counts as positive where it favours this order. The model fades them out between 7 and 14 Å, and each sum is of the faded ones, though the chief couplings are given whole. Pairs that the crystal's symmetry relates have different couplings in this order, which no Heisenberg model on a rigid lattice would give. One cause may be that the order strains the cell, so that the pairs' lengths differ from those listed by up to 0.08 Å. The couplings are therefore averaged for all but the magnons, and then add up to: Fe +194 meV. In the model, parallel spins lie 222 meV per spin above this order, with the structure held.", "In the model this order is stable against every small turn, so no spiral, canting or other order lies lower.", "In one direction its order has next to no stiffness, since its layers or chains are hardly coupled or since couplings cancel, and a lone layer or chain of such spins never quite orders. So the Monte Carlo's figure is only an estimate: the temperature at which the order spreads across the finite sample that was simulated, or across one of its layers. Whether and where the real crystal orders would depend on its anisotropy and on quantum fluctuations, which are left out.", "The magnons are from linear spin-wave theory without anisotropy. The higher magnons would be broadened by the electrons' spin flips.", "The remaining notes are on the crystal's structure and ground state.", "In its magnetic order, a distortion strains the crystal by up to 1.2%, which is averaged out in the structure that is given."]}, "run_times": {"this_property": ["r²SCAN single point (12 atoms, 75 k-points, spin-polarised, light settings): 20 s on 4 vCPUs (Intel Xeon).", "r²SCAN single point with exchange couplings (12 atoms, 450 k-points, spin-polarised): 60 min on 16 vCPUs (AMD EPYC).", "UppASD, classical Heisenberg Monte Carlo temperature scan with the model's ground state and spin waves (4 spins and 348 couplings per cell, supercells of some thousands of spins): 28 s on 16 vCPUs (AMD EPYC).", "Together these used 16 vCPU-hours."]}}